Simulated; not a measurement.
{"formula": "Zr2Fe2In", "space_group": "Cmmm", "property": "magnetic moments under pressure", "method": {"name": "r²SCAN, from cells of slightly less and more volume with the shape and atoms relaxed, at 0 K", "program": "dft", "known_error": "In our tests of r²SCAN on three strongly magnetic metals, the net moment's fall with pressure was within 12% of the measured one in two of them, but three times too small in YFe₂, and in 29 crystals whose d ln m/d ln V was 1 or more, another meta-GGA found no magnetic order in half, and typically differed by a factor of two in the rest."}, "notes": ["The remaining notes are on the crystal's structure and ground state.", "r²SCAN puts the magnetic metals Cr, Fe and Co too low in energy beside many of their compounds, so one that has been made can seem unstable, most of all where that element is among its competing phases.", "r²SCAN can give a metal moments that are too large, or that the real one lacks, and can choose the wrong order."], "caution": "The crystal's structure or ground state is in some doubt; see the notes after the results.", "structure": {"cell": {"a": 3.695, "b": 14.007, "c": 3.526}, "sites": [["Zr", "4i", 0, 0.1361, 0], ["Fe", "4j", 0, 0.301, 0.5], ["In", "2c", 0.5, 0, 0.5]], "relaxed_in": "r²SCAN", "starting_structure": "a calculated one from the Alexandria database"}, "values": {"log_moment_slope_with_log_volume": 1.35, "hydrostatic_bulk_modulus_GPa": 106}, "ground_state": {"method": "r²SCAN", "program": "dft", "energy_above_hull_meV_per_atom": 128, "magnetic_order": "antiferromagnetic", "kind_of_order_is_decided_in_this_method": false}, "notes_on_the_results": {"notes": ["With 2% less and more volume (steps of 0.02 in ln V), and the shape and atoms relaxed, in the same magnetic order, the pressure changes by +2.23 and −2.00 GPa, which is a bulk modulus of 106 GPa. Each 1% of volume changes a by 0.41%, b by 0.23% and c by 0.37%.", "The integral of the spin density's size, which is 1.22 μB per atom, changes by −2.72% when squeezed and by +2.68% when stretched, so d ln m/d ln V is 1.35.", "The remaining notes are on the crystal's structure and ground state.", "Another structure of this formula, one built by analogy with a form of Zr₂Ni₂In, in space group P4/mbm, lies 8 meV per atom below the crystal.", "The magnetic order is undecided, since the lowest states are too close to rank with confidence."]}, "run_times": {"this_property": ["r²SCAN relaxation in a fixed cell, 8 runs (10 atoms, 504 k-points, spin-polarised): from 27 s (2 steps) to 58 s (3 steps) on 16 vCPUs (Intel Xeon), summing to 5.4 min."]}}